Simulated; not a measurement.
{"material": "amorphous Sc₀.₇B₀.₃O₁.₅ on 4H-SiC", "family": "amorphous insulators on GaN and silicon carbide", "design": {"channel": "4H-SiC", "host": "Sc", "guest": "B", "share": 0.3, "nitrogen": 0}, "what": "one periodic stack of amorphous Sc₀.₇B₀.₃O₁.₅ and 4H-SiC(0001), with two interfaces", "formula": "Sc28B12C120H24O72Si120", "method": "Quenched from the melt with the learned potential PET-MAD, and partly relaxed in r²SCAN with the channel's inner planes held. The barriers use this stack's line-up, HSE06 edges for the channel, and dielectric-dependent PBE0 edges for the vibrating glass. The channel is two mirrored halves, whose backs are capped with hydrogen and face each other across a gap.", "check_against_measurements": {"summary": "Barriers for holes were compared with 18 photoemission values from three groups, mostly of simple oxides on GaN. A change of insulator within one group's values was 0.63 eV off, against 1.03 eV for predicting no change, but among the metal oxides alone it was hardly better than predicting no change. Barriers for electrons failed the same check (1.6 eV off, no better than no change), and oxynitrides, the interface's own dipole and the other properties are unchecked.", "properties": {"barrier for holes": {"bar": "missed, with an error in a change of 0.63 eV, where 0.5 was allowed and predicting no change gives 1.03", "least_change_taken_as_resolved": "0.65 eV"}}, "failed": {"barrier for electrons": "an error in a change of 1.63 eV, against a bar of 0.50 and 1.60 for predicting no change"}}, "known_limit": "Against 12 measured cases on GaN and SiC, ten of this method's conduction edges were within about 0.8 eV, as often high as low. MgO's was about 3 eV too low, and that of an oxide of Al and Ti 1.5 eV too high. So a change in the barrier for electrons between insulators was no better than predicting none.", "caveats": ["By our own rule, a cell is partly crystallised if its cations' strongest Bragg peak is over half a perfect crystal's. Glassy ones have 0.15 to 0.4 of it, and some lie between.", "The hybrid's gaps of these glasses can miss those of real films by about 2 eV either way. Silica's is 9.9 eV against a measured 8.9 (Afanas'ev and Stesmans, 2000), and MgO's barriers on GaN are 2.3 eV for holes and 0.1 for electrons, against a measured 1.2 and 2.8 (Supardan and colleagues, 2019)."], "quench_ps": 13.8, "partly_crystallised": false, "strongest_bragg_peak_of_the_cations": 0.174, "barriers_ev": {"electrons": 0.932, "holes": 2.636}, "r2scan_gap_at_one_k_point_ev": 2.167, "largest_force_left_ev_angstrom": 0.168, "structure_from_learned_potential": {"lattice_angstrom": [[9.228, 5.328, 0.0], [-9.228, 5.328, 0.0], [0.0, 0.0, 45.813]], "sites_fractional": [["Si", 0.9994, 0.5009, 0.5957], ["Si", 0.1663, 0.8347, 0.5973], ["Si", 0.9985, 0.9994, 0.5971], ["Si", 0.1643, 0.3349, 0.5981], ["Si", 0.3321, 0.6651, 0.5985], ["Si", 0.3308, 0.1687, 0.5988], ["Si", 0.4986, 0.4994, 0.6005], ["Si", 0.6658, 0.8338, 0.5983], ["Si", 0.4967, 0.0011, 0.5979], ["Si", 0.6644, 0.3321, 0.598], ["Si", 0.8331, 0.6691, 0.5982], ["Si", 0.827, 0.1651, 0.6003], ["C", 0.1677, 0.6683, 0.584], ["C", 0.331, 0.0022, 0.5844], ["C", 0.1649, 0.1679, 0.5846], ["C", 0.3333, 0.4993, 0.5848], ["C", 0.4986, 0.8333, 0.585], ["C", 0.4987, 0.3342, 0.5852], ["C", 0.6647, 0.6659, 0.5852], ["C", 0.8315, 0.0007, 0.5849], ["C", 0.6645, 0.1671, 0.5843], ["C", 0.8308, 0.5007, 0.5845], ["C", 0.9991, 0.833, 0.584], ["C", 0.9962, 0.3311, 0.5847], ["Si", 0.1674, 0.6672, 0.543], ["Si", 0.333, 0.0008, 0.5433], ["Si", 0.1665, 0.1671, 0.5433], ["Si", 0.3337, 0.4998, 0.5436], ["Si", 0.4998, 0.8332, 0.5436], ["Si", 0.4996, 0.3336, 0.5437], ["Si", 0.6659, 0.6662, 0.5437], ["Si", 0.8327, 0.0004, 0.5435], ["Si", 0.6666, 0.1668, 0.5434], ["Si", 0.8324, 0.5, 0.5432], ["Si", 0.9997, 0.8331, 0.543], ["Si", 0.9989, 0.3321, 0.5434], ["C", 0.1667, 0.5, 0.5296], ["C", 0.3333, 0.8333, 0.5296], ["C", 0.1667, 1.0, 0.5296], ["C", 0.3333, 0.3333, 0.5296], ["C", 0.5, 0.6667, 0.5296], ["C", 0.5, 0.1667, 0.5296], ["C", 0.6667, 0.5, 0.5296], ["C", 0.8333, 0.8333, 0.5296], ["C", 0.6667, 1.0, 0.5296], ["C", 0.8333, 0.3333, 0.5296], ["C", 0.0, 0.6667, 0.5296], ["C", 0.0, 0.1667, 0.5296], ["Si", 0.1667, 0.5, 0.4883], ["Si", 0.3333, 0.8333, 0.4883], ["Si", 0.1667, 1.0, 0.4883], ["Si", 0.3333, 0.3333, 0.4883], ["Si", 0.5, 0.6667, 0.4883], ["Si", 0.5, 0.1667, 0.4883], ["Si", 0.6667, 0.5, 0.4883], ["Si", 0.8333, 0.8333, 0.4883], ["Si", 0.6667, 1.0, 0.4883], ["Si", 0.8333, 0.3333, 0.4883], ["Si", 0.0, 0.6667, 0.4883], ["Si", 0.0, 0.1667, 0.4883], ["C", 0.1667, 0.6667, 0.4745], ["C", 0.3333, 0.0, 0.4745], ["C", 0.1667, 0.1667, 0.4745], ["C", 0.3333, 0.5, 0.4745], ["C", 0.5, 0.8333, 0.4745], ["C", 0.5, 0.3333, 0.4745], ["C", 0.6667, 0.6667, 0.4745], ["C", 0.8333, 0.0, 0.4745], ["C", 0.6667, 0.1667, 0.4745], ["C", 0.8333, 0.5, 0.4745], ["C", 0.0, 0.8333, 0.4745], ["C", 0.0, 0.3333, 0.4745], ["Si", 0.1667, 0.6667, 0.4333], ["Si", 0.3333, 0.0, 0.4333], ["Si", 0.1667, 0.1667, 0.4333], ["Si", 0.3333, 0.5, 0.4333], ["Si", 0.5, 0.8333, 0.4333], ["Si", 0.5, 0.3333, 0.4333], ["Si", 0.6667, 0.6667, 0.4333], ["Si", 0.8333, 0.0, 0.4333], ["Si", 0.6667, 0.1667, 0.4333], ["Si", 0.8333, 0.5, 0.4333], ["Si", 0.0, 0.8333, 0.4333], ["Si", 0.0, 0.3333, 0.4333], ["C", 1.0, 0.5, 0.4197], ["C", 0.1667, 0.8333, 0.4197], ["C", 0.0, 0.0, 0.4197], ["C", 0.1667, 0.3333, 0.4197], ["C", 0.3333, 0.6667, 0.4197], ["C", 0.3333, 0.1667, 0.4197], ["C", 0.5, 0.5, 0.4197], ["C", 0.6667, 0.8333, 0.4197], ["C", 0.5, 1.0, 0.4197], ["C", 0.6667, 0.3333, 0.4197], ["C", 0.8333, 0.6667, 0.4197], ["C", 0.8333, 0.1667, 0.4197], ["Si", 1.0, 0.5, 0.3783], ["Si", 0.1667, 0.8333, 0.3783], ["Si", 0.0, 0.0, 0.3783], ["Si", 0.1667, 0.3333, 0.3783], ["Si", 0.3333, 0.6667, 0.3783], ["Si", 0.3333, 0.1667, 0.3783], ["Si", 0.5, 0.5, 0.3783], ["Si", 0.6667, 0.8333, 0.3783], ["Si", 0.5, 1.0, 0.3783], ["Si", 0.6667, 0.3333, 0.3783], ["Si", 0.8333, 0.6667, 0.3783], ["Si", 0.8333, 0.1667, 0.3783], ["C", 0.1667, 0.6667, 0.3646], ["C", 0.3333, 0.0, 0.3646], ["C", 0.1667, 0.1667, 0.3646], ["C", 0.3333, 0.5, 0.3646], ["C", 0.5, 0.8333, 0.3646], ["C", 0.5, 0.3333, 0.3646], ["C", 0.6667, 0.6667, 0.3646], ["C", 0.8333, 0.0, 0.3646], ["C", 0.6667, 0.1667, 0.3646], ["C", 0.8333, 0.5, 0.3646], ["C", 0.0, 0.8333, 0.3646], ["C", 0.0, 0.3333, 0.3646], ["H", 0.1667, 0.6667, 0.3412], ["H", 0.3333, 0.0, 0.3412], ["H", 0.1667, 0.1667, 0.3412], ["H", 0.3333, 0.5, 0.3412], ["H", 0.5, 0.8333, 0.3412], ["H", 0.5, 0.3333, 0.3412], ["H", 0.6667, 0.6667, 0.3412], ["H", 0.8333, 0.0, 0.3412], ["H", 0.6667, 0.1667, 0.3412], ["H", 0.8333, 0.5, 0.3412], ["H", 0.0, 0.8333, 0.3412], ["H", 0.0, 0.3333, 0.3412], ["Si", 0.9982, 0.4983, 0.0015], ["Si", 0.1703, 0.8373, 0.9985], ["Si", 0.0003, 0.0008, 0.9988], ["Si", 0.1653, 0.3317, 0.9982], ["Si", 0.3377, 0.669, 0.9984], ["Si", 0.3317, 0.1674, 0.0003], ["Si", 0.5052, 0.4973, 0.9971], ["Si", 0.6678, 0.8332, 0.0006], ["Si", 0.5019, 0.0053, 0.0007], ["Si", 0.6714, 0.3361, 0.0013], ["Si", 0.8382, 0.6705, 0.9991], ["Si", 0.8337, 0.1656, 0.9992], ["C", 0.1682, 0.6673, 0.0121], ["C", 0.3337, 0.0003, 0.014], ["C", 0.1653, 0.1669, 0.0137], ["C", 0.3365, 0.5004, 0.0113], ["C", 0.5012, 0.8358, 0.0134], ["C", 0.5024, 0.3326, 0.0135], ["C", 0.6689, 0.6664, 0.0129], ["C", 0.8342, 0.0004, 0.0138], ["C", 0.6698, 0.169, 0.0139], ["C", 0.8349, 0.5035, 0.0145], ["C", 0.0036, 0.8357, 0.013], ["C", 0.9994, 0.3328, 0.0135], ["Si", 0.1673, 0.667, 0.0544], ["Si", 0.3329, 0.9998, 0.0549], ["Si", 0.166, 0.1666, 0.0546], ["Si", 0.3341, 0.5, 0.0537], ["Si", 0.5, 0.8335, 0.0548], ["Si", 0.5004, 0.3334, 0.0547], ["Si", 0.667, 0.6663, 0.0544], ["Si", 0.8339, 0.0003, 0.0548], ["Si", 0.6673, 0.167, 0.0551], ["Si", 0.8333, 0.5009, 0.0554], ["Si", 0.0008, 0.8341, 0.0545], ["Si", 0.9999, 0.3328, 0.0547], ["C", 0.1667, 0.5, 0.0686], ["C", 0.3333, 0.8333, 0.0686], ["C", 0.1667, 1.0, 0.0686], ["C", 0.3333, 0.3333, 0.0686], ["C", 0.5, 0.6667, 0.0686], ["C", 0.5, 0.1667, 0.0686], ["C", 0.6667, 0.5, 0.0686], ["C", 0.8333, 0.8333, 0.0686], ["C", 0.6667, 1.0, 0.0686], ["C", 0.8333, 0.3333, 0.0686], ["C", 0.0, 0.6667, 0.0686], ["C", 0.0, 0.1667, 0.0686], ["Si", 0.1667, 0.5, 0.1099], ["Si", 0.3333, 0.8333, 0.1099], ["Si", 0.1667, 1.0, 0.1099], ["Si", 0.3333, 0.3333, 0.1099], ["Si", 0.5, 0.6667, 0.1099], ["Si", 0.5, 0.1667, 0.1099], ["Si", 0.6667, 0.5, 0.1099], ["Si", 0.8333, 0.8333, 0.1099], ["Si", 0.6667, 1.0, 0.1099], ["Si", 0.8333, 0.3333, 0.1099], ["Si", 0.0, 0.6667, 0.1099], ["Si", 0.0, 0.1667, 0.1099], ["C", 0.1667, 0.6667, 0.1237], ["C", 0.3333, 0.0, 0.1237], ["C", 0.1667, 0.1667, 0.1237], ["C", 0.3333, 0.5, 0.1237], ["C", 0.5, 0.8333, 0.1237], ["C", 0.5, 0.3333, 0.1237], ["C", 0.6667, 0.6667, 0.1237], ["C", 0.8333, 0.0, 0.1237], ["C", 0.6667, 0.1667, 0.1237], ["C", 0.8333, 0.5, 0.1237], ["C", 0.0, 0.8333, 0.1237], ["C", 0.0, 0.3333, 0.1237], ["Si", 0.1667, 0.6667, 0.1649], ["Si", 0.3333, 0.0, 0.1649], ["Si", 0.1667, 0.1667, 0.1649], ["Si", 0.3333, 0.5, 0.1649], ["Si", 0.5, 0.8333, 0.1649], ["Si", 0.5, 0.3333, 0.1649], ["Si", 0.6667, 0.6667, 0.1649], ["Si", 0.8333, 0.0, 0.1649], ["Si", 0.6667, 0.1667, 0.1649], ["Si", 0.8333, 0.5, 0.1649], ["Si", 0.0, 0.8333, 0.1649], ["Si", 0.0, 0.3333, 0.1649], ["C", 1.0, 0.5, 0.1785], ["C", 0.1667, 0.8333, 0.1785], ["C", 0.0, 0.0, 0.1785], ["C", 0.1667, 0.3333, 0.1785], ["C", 0.3333, 0.6667, 0.1785], ["C", 0.3333, 0.1667, 0.1785], ["C", 0.5, 0.5, 0.1785], ["C", 0.6667, 0.8333, 0.1785], ["C", 0.5, 1.0, 0.1785], ["C", 0.6667, 0.3333, 0.1785], ["C", 0.8333, 0.6667, 0.1785], ["C", 0.8333, 0.1667, 0.1785], ["Si", 1.0, 0.5, 0.2198], ["Si", 0.1667, 0.8333, 0.2198], ["Si", 0.0, 0.0, 0.2198], ["Si", 0.1667, 0.3333, 0.2198], ["Si", 0.3333, 0.6667, 0.2198], ["Si", 0.3333, 0.1667, 0.2198], ["Si", 0.5, 0.5, 0.2198], ["Si", 0.6667, 0.8333, 0.2198], ["Si", 0.5, 1.0, 0.2198], ["Si", 0.6667, 0.3333, 0.2198], ["Si", 0.8333, 0.6667, 0.2198], ["Si", 0.8333, 0.1667, 0.2198], ["C", 0.1667, 0.6667, 0.2336], ["C", 0.3333, 0.0, 0.2336], ["C", 0.1667, 0.1667, 0.2336], ["C", 0.3333, 0.5, 0.2336], ["C", 0.5, 0.8333, 0.2336], ["C", 0.5, 0.3333, 0.2336], ["C", 0.6667, 0.6667, 0.2336], ["C", 0.8333, 0.0, 0.2336], ["C", 0.6667, 0.1667, 0.2336], ["C", 0.8333, 0.5, 0.2336], ["C", 0.0, 0.8333, 0.2336], ["C", 0.0, 0.3333, 0.2336], ["H", 0.1667, 0.6667, 0.257], ["H", 0.3333, 0.0, 0.257], ["H", 0.1667, 0.1667, 0.257], ["H", 0.3333, 0.5, 0.257], ["H", 0.5, 0.8333, 0.257], ["H", 0.5, 0.3333, 0.257], ["H", 0.6667, 0.6667, 0.257], ["H", 0.8333, 0.0, 0.257], ["H", 0.6667, 0.1667, 0.257], ["H", 0.8333, 0.5, 0.257], ["H", 0.0, 0.8333, 0.257], ["H", 0.0, 0.3333, 0.257], ["O", 0.3277, 0.6499, 0.6341], ["Sc", 0.3518, 0.7713, 0.7074], ["O", 0.4911, 0.0043, 0.633], ["Sc", 0.1392, 0.1666, 0.6583], ["O", 0.8061, 0.1698, 0.7033], ["Sc", 0.5032, 0.6788, 0.6617], ["O", 0.9172, 0.762, 0.8557], ["O", 0.9675, 0.4859, 0.6861], ["O", 0.8253, 0.1569, 0.9632], ["O", 0.4404, 0.8398, 0.9199], ["O", 0.3484, 0.7437, 0.7532], ["O", 0.5225, 0.157, 0.691], ["Sc", 0.7204, 0.43, 0.7757], ["O", 0.1084, 0.9652, 0.7267], ["O", 0.3266, 0.1823, 0.6347], ["O", 0.0754, 0.326, 0.9002], ["Sc", 0.7364, 0.603, 0.8399], ["Sc", 0.5008, 0.3145, 0.6636], ["O", 0.8417, 0.4737, 0.9234], ["O", 0.5308, 0.8764, 0.6859], ["O", 0.3517, 0.6856, 0.9629], ["Sc", 0.0333, 0.6969, 0.7803], ["O", 0.4243, 0.2557, 0.7458], ["O", 0.28, 0.975, 0.8985], ["O", 0.6833, 0.4601, 0.687], ["Sc", 0.6065, 0.1091, 0.7319], ["O", 0.1421, 0.3153, 0.9635], ["O", 0.9102, 0.5824, 0.7456], ["B", 0.1193, 0.4966, 0.818], ["O", 0.1539, 0.1574, 0.9045], ["O", 0.2493, 0.4924, 0.8135], ["O", 0.3204, 0.5683, 0.6906], ["O", 0.6661, 0.3378, 0.6346], ["Sc", 0.7482, 0.6164, 0.7147], ["Sc", 0.0943, 0.5091, 0.882], ["B", 0.1862, 0.843, 0.6618], ["O", 0.5089, 0.0218, 0.9648], ["O", 0.525, 0.4853, 0.9626], ["O", 0.8411, 0.6765, 0.6345], ["Sc", 0.928, 0.4113, 0.7258], ["O", 0.18, 0.8438, 0.9622], ["B", 0.3318, 0.7224, 0.9354], ["Sc", 0.1404, 0.5081, 0.661], ["O", 0.9725, 0.4914, 0.9651], ["O", 0.639, 0.6515, 0.9143], ["O", 0.0006, 0.5064, 0.6313], ["O", 0.5003, 0.4999, 0.6369], ["Sc", 0.8406, 0.5071, 0.657], ["O", 0.8418, 0.6018, 0.8016], ["Sc", 0.6149, 0.4421, 0.9287], ["Sc", 0.3612, 0.0444, 0.9392], ["Sc", 0.3877, 0.5273, 0.8488], ["O", 0.6688, 0.8349, 0.9648], ["O", 0.7436, 0.2908, 0.7497], ["Sc", 0.3326, 0.1692, 0.8824], ["O", 0.5113, 0.9978, 0.7715], ["O", 0.9523, 0.7904, 0.9079], ["O", 0.9851, 0.9934, 0.963], ["B", 0.9214, 0.1605, 0.6918], ["O", 0.6653, 0.5059, 0.8799], ["O", 0.2941, 0.6255, 0.8682], ["O", 0.1577, 0.3364, 0.6342], ["O", 0.7028, 0.3531, 0.9645], ["B", 0.6338, 0.6151, 0.886], ["O", 0.0685, 0.6917, 0.8818], ["O", 0.3714, 0.9505, 0.73], ["O", 0.6658, 0.7062, 0.6883], ["O", 0.093, 0.5573, 0.7929], ["O", 0.4785, 0.2425, 0.9136], ["Sc", 0.0044, 0.1639, 0.9365], ["O", 0.2052, 0.7443, 0.6766], ["B", 0.8387, 0.4308, 0.9512], ["O", 0.854, 0.6778, 0.963], ["O", 0.3678, 0.446, 0.7501], ["B", 0.9784, 0.7521, 0.8805], ["B", 0.4897, 0.3066, 0.8223], ["O", 0.8053, 0.1552, 0.6355], ["Sc", 0.835, 0.842, 0.6618], ["O", 0.5153, 0.4461, 0.824], ["B", 0.3679, 0.8908, 0.7608], ["Sc", 0.6307, 0.0708, 0.6639], ["Sc", 0.6501, 0.9774, 0.9401], ["B", 0.066, 0.8907, 0.702], ["O", 0.1157, 0.4323, 0.7397], ["O", 0.9227, 0.0386, 0.6834], ["O", 0.3833, 0.1867, 0.8368], ["Sc", 0.0327, 0.6881, 0.9335], ["O", 0.937, 0.7736, 0.6941], ["O", 0.3252, 0.1619, 0.9654], ["O", 0.574, 0.2744, 0.8039], ["O", 0.2536, 0.8792, 0.7804], ["O", 0.3097, 0.2621, 0.6896], ["Sc", 0.8187, 0.8224, 0.9354], ["B", 0.4665, 0.3977, 0.7492], ["Sc", 0.3185, 0.8247, 0.8801], ["O", 0.1734, 0.9503, 0.6785], ["O", 0.6125, 0.5024, 0.7502], ["Sc", 0.4185, 0.0333, 0.8103], ["O", 0.4039, 0.9253, 0.8436], ["O", 0.5997, 0.6698, 0.8615], ["Sc", 0.2618, 0.5465, 0.7702], ["O", 0.8141, 0.9937, 0.9178], ["O", 0.9996, 0.9948, 0.6329], ["O", 0.0324, 0.4474, 0.8409], ["O", 0.0587, 0.2858, 0.6874], ["B", 0.1715, 0.2825, 0.8924], ["O", 0.1669, 0.8403, 0.6329], ["Sc", 0.3218, 0.1022, 0.7155], ["O", 0.668, 0.8267, 0.6345], ["O", 0.2895, 0.3516, 0.8737], ["O", 0.1993, 0.6489, 0.9218], ["Sc", 0.2411, 0.3857, 0.7132]]}, "structure_after_r2scan": {"lattice_angstrom": [[9.228, 5.328, 0.0], [-9.228, 5.328, 0.0], [0.0, 0.0, 45.813]], "sites_fractional": [["Si", 0.9991, 0.5, 0.5959], ["Si", 0.1656, 0.8338, 0.5975], ["Si", 0.9976, 0.9978, 0.5972], ["Si", 0.1639, 0.3339, 0.5979], ["Si", 0.3316, 0.6637, 0.5983], ["Si", 0.3303, 0.1669, 0.5989], ["Si", 0.4981, 0.497, 0.5994], ["Si", 0.6644, 0.8322, 0.5985], ["Si", 0.4964, 0.9987, 0.5987], ["Si", 0.6644, 0.33, 0.5983], ["Si", 0.8326, 0.6682, 0.5983], ["Si", 0.8272, 0.1638, 0.6003], ["C", 0.1672, 0.6676, 0.5842], ["C", 0.3312, 0.0007, 0.5848], ["C", 0.1644, 0.1665, 0.5847], ["C", 0.3329, 0.4981, 0.5846], ["C", 0.498, 0.832, 0.5852], ["C", 0.4987, 0.332, 0.5853], ["C", 0.6642, 0.665, 0.5852], ["C", 0.8306, 0.999, 0.5851], ["C", 0.6638, 0.165, 0.5847], ["C", 0.8302, 0.4994, 0.5847], ["C", 0.9987, 0.8319, 0.5841], ["C", 0.9959, 0.3304, 0.5847], ["Si", 0.1674, 0.6672, 0.543], ["Si", 0.3331, 0.0005, 0.5434], ["Si", 0.1664, 0.1667, 0.5433], ["Si", 0.3336, 0.4996, 0.5434], ["Si", 0.4997, 0.8331, 0.5436], ["Si", 0.4997, 0.333, 0.5436], ["Si", 0.666, 0.6662, 0.5436], ["Si", 0.8325, 1.0, 0.5436], ["Si", 0.6663, 0.1664, 0.5435], ["Si", 0.8322, 0.4997, 0.5432], ["Si", 0.9996, 0.8329, 0.543], ["Si", 0.9988, 0.332, 0.5434], ["C", 0.1667, 0.5, 0.5296], ["C", 0.3333, 0.8333, 0.5296], ["C", 0.1667, 1.0, 0.5296], ["C", 0.3333, 0.3333, 0.5296], ["C", 0.5, 0.6667, 0.5296], ["C", 0.5, 0.1667, 0.5296], ["C", 0.6667, 0.5, 0.5296], ["C", 0.8333, 0.8333, 0.5296], ["C", 0.6667, 1.0, 0.5296], ["C", 0.8333, 0.3333, 0.5296], ["C", 0.0, 0.6667, 0.5296], ["C", 0.0, 0.1667, 0.5296], ["Si", 0.1667, 0.5, 0.4883], ["Si", 0.3333, 0.8333, 0.4883], ["Si", 0.1667, 1.0, 0.4883], ["Si", 0.3333, 0.3333, 0.4883], ["Si", 0.5, 0.6667, 0.4883], ["Si", 0.5, 0.1667, 0.4883], ["Si", 0.6667, 0.5, 0.4883], ["Si", 0.8333, 0.8333, 0.4883], ["Si", 0.6667, 1.0, 0.4883], ["Si", 0.8333, 0.3333, 0.4883], ["Si", 0.0, 0.6667, 0.4883], ["Si", 0.0, 0.1667, 0.4883], ["C", 0.1667, 0.6667, 0.4745], ["C", 0.3333, 0.0, 0.4745], ["C", 0.1667, 0.1667, 0.4745], ["C", 0.3333, 0.5, 0.4745], ["C", 0.5, 0.8333, 0.4745], ["C", 0.5, 0.3333, 0.4745], ["C", 0.6667, 0.6667, 0.4745], ["C", 0.8333, 0.0, 0.4745], ["C", 0.6667, 0.1667, 0.4745], ["C", 0.8333, 0.5, 0.4745], ["C", 0.0, 0.8333, 0.4745], ["C", 0.0, 0.3333, 0.4745], ["Si", 0.1667, 0.6667, 0.4333], ["Si", 0.3333, 0.0, 0.4333], ["Si", 0.1667, 0.1667, 0.4333], ["Si", 0.3333, 0.5, 0.4333], ["Si", 0.5, 0.8333, 0.4333], ["Si", 0.5, 0.3333, 0.4333], ["Si", 0.6667, 0.6667, 0.4333], ["Si", 0.8333, 0.0, 0.4333], ["Si", 0.6667, 0.1667, 0.4333], ["Si", 0.8333, 0.5, 0.4333], ["Si", 0.0, 0.8333, 0.4333], ["Si", 0.0, 0.3333, 0.4333], ["C", 1.0, 0.5, 0.4197], ["C", 0.1667, 0.8333, 0.4197], ["C", 0.0, 0.0, 0.4197], ["C", 0.1667, 0.3333, 0.4197], ["C", 0.3333, 0.6667, 0.4197], ["C", 0.3333, 0.1667, 0.4197], ["C", 0.5, 0.5, 0.4197], ["C", 0.6667, 0.8333, 0.4197], ["C", 0.5, 1.0, 0.4197], ["C", 0.6667, 0.3333, 0.4197], ["C", 0.8333, 0.6667, 0.4197], ["C", 0.8333, 0.1667, 0.4197], ["Si", 1.0, 0.5, 0.3783], ["Si", 0.1667, 0.8333, 0.3783], ["Si", 0.0, 0.0, 0.3783], ["Si", 0.1667, 0.3333, 0.3783], ["Si", 0.3333, 0.6667, 0.3783], ["Si", 0.3333, 0.1667, 0.3783], ["Si", 0.5, 0.5, 0.3783], ["Si", 0.6667, 0.8333, 0.3783], ["Si", 0.5, 1.0, 0.3783], ["Si", 0.6667, 0.3333, 0.3783], ["Si", 0.8333, 0.6667, 0.3783], ["Si", 0.8333, 0.1667, 0.3783], ["C", 0.1667, 0.6667, 0.3646], ["C", 0.3333, 0.0, 0.3646], ["C", 0.1667, 0.1667, 0.3646], ["C", 0.3333, 0.5, 0.3646], ["C", 0.5, 0.8333, 0.3646], ["C", 0.5, 0.3333, 0.3646], ["C", 0.6667, 0.6667, 0.3646], ["C", 0.8333, 0.0, 0.3646], ["C", 0.6667, 0.1667, 0.3646], ["C", 0.8333, 0.5, 0.3646], ["C", 0.0, 0.8333, 0.3646], ["C", 0.0, 0.3333, 0.3646], ["H", 0.1667, 0.6667, 0.3412], ["H", 0.3333, 0.0, 0.3412], ["H", 0.1667, 0.1667, 0.3412], ["H", 0.3333, 0.5, 0.3412], ["H", 0.5, 0.8333, 0.3412], ["H", 0.5, 0.3333, 0.3412], ["H", 0.6667, 0.6667, 0.3412], ["H", 0.8333, 0.0, 0.3412], ["H", 0.6667, 0.1667, 0.3412], ["H", 0.8333, 0.5, 0.3412], ["H", 0.0, 0.8333, 0.3412], ["H", 0.0, 0.3333, 0.3412], ["Si", 0.9988, 0.4982, 0.002], ["Si", 0.1705, 0.8364, 0.999], ["Si", 0.0007, 0.0, 0.9992], ["Si", 0.1657, 0.3316, 0.9987], ["Si", 0.3378, 0.668, 0.9988], ["Si", 0.3321, 0.1672, 0.0006], ["Si", 0.505, 0.4968, 0.9975], ["Si", 0.6681, 0.8327, 0.0007], ["Si", 0.5022, 0.0047, 0.0008], ["Si", 0.672, 0.3358, 0.0016], ["Si", 0.8383, 0.6699, 0.9993], ["Si", 0.8342, 0.1653, 0.9996], ["C", 0.1688, 0.6669, 0.0123], ["C", 0.3343, 0.0002, 0.014], ["C", 0.1658, 0.1666, 0.0138], ["C", 0.3367, 0.5, 0.0115], ["C", 0.5015, 0.8353, 0.0133], ["C", 0.5028, 0.3322, 0.0135], ["C", 0.669, 0.666, 0.0128], ["C", 0.8346, 0.9999, 0.0138], ["C", 0.6701, 0.1686, 0.0139], ["C", 0.8353, 0.5032, 0.0147], ["C", 0.0038, 0.8351, 0.0131], ["C", 0.9999, 0.3327, 0.0137], ["Si", 0.1673, 0.6669, 0.0545], ["Si", 0.333, 0.9997, 0.055], ["Si", 0.166, 0.1664, 0.0547], ["Si", 0.3342, 0.4998, 0.0538], ["Si", 0.5001, 0.8335, 0.0547], ["Si", 0.5005, 0.3332, 0.0548], ["Si", 0.667, 0.6662, 0.0544], ["Si", 0.8338, 0.0002, 0.0548], ["Si", 0.6673, 0.1669, 0.0551], ["Si", 0.8333, 0.5009, 0.0554], ["Si", 0.0008, 0.8339, 0.0545], ["Si", 0.9998, 0.3326, 0.0549], ["C", 0.1667, 0.5, 0.0686], ["C", 0.3333, 0.8333, 0.0686], ["C", 0.1667, 1.0, 0.0686], ["C", 0.3333, 0.3333, 0.0686], ["C", 0.5, 0.6667, 0.0686], ["C", 0.5, 0.1667, 0.0686], ["C", 0.6667, 0.5, 0.0686], ["C", 0.8333, 0.8333, 0.0686], ["C", 0.6667, 1.0, 0.0686], ["C", 0.8333, 0.3333, 0.0686], ["C", 0.0, 0.6667, 0.0686], ["C", 0.0, 0.1667, 0.0686], ["Si", 0.1667, 0.5, 0.1099], ["Si", 0.3333, 0.8333, 0.1099], ["Si", 0.1667, 1.0, 0.1099], ["Si", 0.3333, 0.3333, 0.1099], ["Si", 0.5, 0.6667, 0.1099], ["Si", 0.5, 0.1667, 0.1099], ["Si", 0.6667, 0.5, 0.1099], ["Si", 0.8333, 0.8333, 0.1099], ["Si", 0.6667, 1.0, 0.1099], ["Si", 0.8333, 0.3333, 0.1099], ["Si", 0.0, 0.6667, 0.1099], ["Si", 0.0, 0.1667, 0.1099], ["C", 0.1667, 0.6667, 0.1237], ["C", 0.3333, 0.0, 0.1237], ["C", 0.1667, 0.1667, 0.1237], ["C", 0.3333, 0.5, 0.1237], ["C", 0.5, 0.8333, 0.1237], ["C", 0.5, 0.3333, 0.1237], ["C", 0.6667, 0.6667, 0.1237], ["C", 0.8333, 0.0, 0.1237], ["C", 0.6667, 0.1667, 0.1237], ["C", 0.8333, 0.5, 0.1237], ["C", 0.0, 0.8333, 0.1237], ["C", 0.0, 0.3333, 0.1237], ["Si", 0.1667, 0.6667, 0.1649], ["Si", 0.3333, 0.0, 0.1649], ["Si", 0.1667, 0.1667, 0.1649], ["Si", 0.3333, 0.5, 0.1649], ["Si", 0.5, 0.8333, 0.1649], ["Si", 0.5, 0.3333, 0.1649], ["Si", 0.6667, 0.6667, 0.1649], ["Si", 0.8333, 0.0, 0.1649], ["Si", 0.6667, 0.1667, 0.1649], ["Si", 0.8333, 0.5, 0.1649], ["Si", 0.0, 0.8333, 0.1649], ["Si", 0.0, 0.3333, 0.1649], ["C", 1.0, 0.5, 0.1785], ["C", 0.1667, 0.8333, 0.1785], ["C", 0.0, 0.0, 0.1785], ["C", 0.1667, 0.3333, 0.1785], ["C", 0.3333, 0.6667, 0.1785], ["C", 0.3333, 0.1667, 0.1785], ["C", 0.5, 0.5, 0.1785], ["C", 0.6667, 0.8333, 0.1785], ["C", 0.5, 1.0, 0.1785], ["C", 0.6667, 0.3333, 0.1785], ["C", 0.8333, 0.6667, 0.1785], ["C", 0.8333, 0.1667, 0.1785], ["Si", 1.0, 0.5, 0.2198], ["Si", 0.1667, 0.8333, 0.2198], ["Si", 0.0, 0.0, 0.2198], ["Si", 0.1667, 0.3333, 0.2198], ["Si", 0.3333, 0.6667, 0.2198], ["Si", 0.3333, 0.1667, 0.2198], ["Si", 0.5, 0.5, 0.2198], ["Si", 0.6667, 0.8333, 0.2198], ["Si", 0.5, 1.0, 0.2198], ["Si", 0.6667, 0.3333, 0.2198], ["Si", 0.8333, 0.6667, 0.2198], ["Si", 0.8333, 0.1667, 0.2198], ["C", 0.1667, 0.6667, 0.2336], ["C", 0.3333, 0.0, 0.2336], ["C", 0.1667, 0.1667, 0.2336], ["C", 0.3333, 0.5, 0.2336], ["C", 0.5, 0.8333, 0.2336], ["C", 0.5, 0.3333, 0.2336], ["C", 0.6667, 0.6667, 0.2336], ["C", 0.8333, 0.0, 0.2336], ["C", 0.6667, 0.1667, 0.2336], ["C", 0.8333, 0.5, 0.2336], ["C", 0.0, 0.8333, 0.2336], ["C", 0.0, 0.3333, 0.2336], ["H", 0.1667, 0.6667, 0.257], ["H", 0.3333, 0.0, 0.257], ["H", 0.1667, 0.1667, 0.257], ["H", 0.3333, 0.5, 0.257], ["H", 0.5, 0.8333, 0.257], ["H", 0.5, 0.3333, 0.257], ["H", 0.6667, 0.6667, 0.257], ["H", 0.8333, 0.0, 0.257], ["H", 0.6667, 0.1667, 0.257], ["H", 0.8333, 0.5, 0.257], ["H", 0.0, 0.8333, 0.257], ["H", 0.0, 0.3333, 0.257], ["O", 0.3291, 0.6479, 0.6342], ["Sc", 0.3554, 0.7745, 0.7075], ["O", 0.4922, 0.9987, 0.634], ["Sc", 0.1415, 0.1659, 0.6577], ["O", 0.8139, 0.1786, 0.7014], ["Sc", 0.499, 0.6547, 0.6595], ["O", 0.914, 0.7493, 0.8555], ["O", 0.9718, 0.4889, 0.6861], ["O", 0.8263, 0.1556, 0.9635], ["O", 0.4435, 0.8341, 0.92], ["O", 0.3293, 0.7327, 0.7524], ["O", 0.5163, 0.1581, 0.6915], ["Sc", 0.7103, 0.4126, 0.7741], ["O", 0.1017, 0.9666, 0.7266], ["O", 0.3263, 0.1799, 0.6349], ["O", 0.0785, 0.3224, 0.9008], ["Sc", 0.7321, 0.5913, 0.8398], ["Sc", 0.5, 0.3069, 0.6643], ["O", 0.8459, 0.4706, 0.9234], ["O", 0.5507, 0.9161, 0.6955], ["O", 0.352, 0.6821, 0.9632], ["Sc", 0.0213, 0.6822, 0.7803], ["O", 0.4063, 0.2541, 0.7475], ["O", 0.2855, 0.9723, 0.8987], ["O", 0.6841, 0.4594, 0.6869], ["Sc", 0.5942, 0.0814, 0.73], ["O", 0.1431, 0.3156, 0.964], ["O", 0.9011, 0.5687, 0.7454], ["B", 0.113, 0.4881, 0.8188], ["O", 0.1569, 0.1534, 0.9056], ["O", 0.2442, 0.4877, 0.8138], ["O", 0.3237, 0.5704, 0.6904], ["O", 0.6665, 0.3331, 0.6351], ["Sc", 0.745, 0.6136, 0.7149], ["Sc", 0.0932, 0.5047, 0.8834], ["B", 0.1867, 0.8448, 0.6618], ["O", 0.5087, 0.0202, 0.9648], ["O", 0.524, 0.4839, 0.9629], ["O", 0.8374, 0.6745, 0.6346], ["Sc", 0.9175, 0.397, 0.7248], ["O", 0.1795, 0.842, 0.9626], ["B", 0.3342, 0.7191, 0.9357], ["Sc", 0.1399, 0.5054, 0.6607], ["O", 0.974, 0.4922, 0.9655], ["O", 0.643, 0.6484, 0.9142], ["O", 0.0007, 0.5062, 0.6315], ["O", 0.4996, 0.4942, 0.6361], ["Sc", 0.8423, 0.5081, 0.657], ["O", 0.8309, 0.585, 0.8011], ["Sc", 0.6148, 0.4398, 0.9299], ["Sc", 0.3591, 0.0423, 0.94], ["Sc", 0.3851, 0.5205, 0.8489], ["O", 0.6703, 0.8349, 0.9647], ["O", 0.7306, 0.2727, 0.7479], ["Sc", 0.3351, 0.1661, 0.8828], ["O", 0.4999, 0.9813, 0.7713], ["O", 0.9541, 0.7864, 0.9077], ["O", 0.9859, 0.9921, 0.9633], ["B", 0.9258, 0.1635, 0.6905], ["O", 0.6652, 0.4982, 0.8801], ["O", 0.293, 0.6171, 0.8691], ["O", 0.1595, 0.3363, 0.634], ["O", 0.7049, 0.3536, 0.9645], ["B", 0.6349, 0.6084, 0.8861], ["O", 0.0735, 0.6911, 0.8815], ["O", 0.3579, 0.9455, 0.7307], ["O", 0.6607, 0.7034, 0.6881], ["O", 0.0801, 0.5428, 0.7935], ["O", 0.4787, 0.2407, 0.9144], ["Sc", 0.0065, 0.1638, 0.9377], ["O", 0.2121, 0.7501, 0.6764], ["B", 0.8411, 0.4294, 0.9513], ["O", 0.8537, 0.676, 0.9631], ["O", 0.3688, 0.4565, 0.7501], ["B", 0.9794, 0.7466, 0.8804], ["B", 0.4837, 0.2955, 0.8219], ["O", 0.8089, 0.1553, 0.6357], ["Sc", 0.833, 0.842, 0.6616], ["O", 0.5104, 0.4349, 0.8243], ["B", 0.3537, 0.8805, 0.761], ["Sc", 0.6364, 0.0808, 0.6641], ["Sc", 0.6524, 0.9781, 0.9402], ["B", 0.0622, 0.8907, 0.7021], ["O", 0.1052, 0.4175, 0.7398], ["O", 0.9251, 0.0394, 0.6833], ["O", 0.3796, 0.1762, 0.8369], ["Sc", 0.0342, 0.6869, 0.9343], ["O", 0.9337, 0.7719, 0.6943], ["O", 0.3245, 0.1611, 0.9657], ["O", 0.5668, 0.2624, 0.8032], ["O", 0.2419, 0.8689, 0.781], ["O", 0.3111, 0.2636, 0.6897], ["Sc", 0.8205, 0.8215, 0.9356], ["B", 0.4596, 0.3985, 0.7497], ["Sc", 0.3201, 0.8193, 0.8805], ["O", 0.1705, 0.9497, 0.6788], ["O", 0.6075, 0.4957, 0.7496], ["Sc", 0.4127, 0.0228, 0.8101], ["O", 0.4024, 0.9155, 0.8432], ["O", 0.5984, 0.661, 0.8615], ["Sc", 0.2489, 0.5378, 0.7703], ["O", 0.8159, 0.9924, 0.918], ["O", 0.9977, 0.9939, 0.6329], ["O", 0.03, 0.4407, 0.8422], ["O", 0.0641, 0.2878, 0.6862], ["B", 0.1735, 0.2772, 0.8931], ["O", 0.1627, 0.84, 0.6331], ["Sc", 0.3171, 0.1025, 0.7165], ["O", 0.6623, 0.8219, 0.635], ["O", 0.29, 0.3458, 0.8741], ["O", 0.2008, 0.6478, 0.9222], ["Sc", 0.2412, 0.3867, 0.7132]]}, "definitions": "The barrier for holes is the channel's valence edge less the insulator's, and that for electrons is the insulator's conduction edge less the channel's. By our own rule, the glass's valence edge passes over one filled level for every 20 anions, which in oxides usually puts it 0.2 to 0.7 eV under the highest, and with nitrogen can put it further. Its conduction edge passes over up to as many empty levels that are spread over fewer than ten atoms.", "run_times": ["r²SCAN and HSE06 on the channel's crystal (8 atoms): 8 s on 16 vCPUs (Intel Xeon).", "melt, quench and vibrations of the glass with PET-MAD, 6 runs (115 atoms): 2,569 to 2,787 s each on 4 vCPUs (AMD EPYC).", "r²SCAN relaxation of the glass in the DFT code, 6 runs (115 atoms): 345 to 690 s each on 16 vCPUs (Intel Xeon).", "levels of the glass in the DFT code, once with HSE06 and twice with dielectric-dependent PBE0, 6 runs (115 atoms): 360 to 663 s each on 16 vCPUs (Intel Xeon).", "melt and quench of the insulator on the channel with PET-MAD, 10 runs (280 atoms): 1,149 to 1,436 s each on 16 vCPUs (AMD EPYC).", "r²SCAN relaxation of the stack in the DFT code, 10 runs (376 atoms): 237 to 563 s each on 16 vCPUs (Intel Xeon)."]}